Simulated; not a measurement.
{"formula": "Cs4PCl", "space_group": "R-3m", "property": "band gap", "method": {"name": "HSE06, without phonons or spin–orbit coupling, but for the values that name the coupling", "program": "dft", "known_error": "In our tests on 27 semiconductors to which it gave under 1 eV, HSE06 missed the measured gap by 0.2 eV on average."}, "notes": ["Coordinates of k are in the reciprocal axes of the conventional cell."], "values": {"band_gap_eV": 0.5, "gap_type": "indirect", "valence_top_at": "zone-boundary point k = (0.5, 0, 0.5)", "conduction_bottom_at": "Γ", "least_direct_gap_eV": 0.91, "least_direct_gap_at": "Γ", "band_gap_with_spin_orbit_eV": 0.49}, "structure": {"cell": {"a": 6.038, "c": 26.945}, "sites": [["Cs", "6c", 0, 0, 0.1225], ["Cs", "6c", 0, 0, 0.3672], ["P", "3a", 0, 0, 0], ["Cl", "3b", 0, 0, 0.5]], "relaxed_in": "r²SCAN+rVV10", "starting_structure": "a calculated one from the Alexandria database"}, "ground_state": {"method": "r²SCAN+rVV10", "program": "dft", "energy_above_hull_meV_per_atom": 58, "band_gap_eV": 0.17, "magnetic_order": "none"}, "notes_on_the_results": {"notes": ["The gap with spin–orbit coupling is HSE06's, less the 0.01 eV that the coupling takes from the gap in r²SCAN on this structure.", "The remaining notes are on the crystal's structure and ground state.", "The crystal's relaxation began in space group C2/m with 6 atoms in the primitive cell, and ended within 0.03 Å of the higher symmetry of space group R-3m."]}, "run_times": {"this_property": ["HSE06 single point with band energies, 2 runs (6 atoms, 63 k-points): 18 s (bands at 6 k-points) and 21 s (bands at 5 k-points) on 16 vCPUs (Intel Xeon).", "r²SCAN single point, 2 runs (6 atoms): 8 s (32 k-points) and 16 s (144 k-points) on 4 vCPUs (Intel Xeon).", "r²SCAN single point with band energies (6 atoms, 75 k-points, bands at 150 k-points): 11 s on 16 vCPUs (Intel Xeon).", "r²SCAN single point with band energies (6 atoms, 75 k-points, bands at 43 k-points): 15 s on 4 vCPUs (Intel Xeon).", "r²SCAN+SOC single point with band energies (6 atoms, 63 k-points, with a search for the band edges over many further k-points): 13 s on 16 vCPUs (Intel Xeon).", "Together these used 19 vCPU-minutes.", "Of these, the runs added for a study of the band edges with spin–orbit coupling (methods run: r²SCAN, r²SCAN+SOC) used 9.0 vCPU-minutes.", "A calculation may also rest on runs that weren't added for it."]}}